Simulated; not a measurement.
{"formula": "Rb3ICl2", "space_group": "P-3m1", "property": "effective masses", "method": {"name": "r²SCAN+rVV10 without spin–orbit coupling or phonons, as the bare bands' conductivity masses, averaged over each edge's carriers at 300 K", "program": "The DFT code and BoltzTraP2 26.3.1", "known_error": "We have no test on bands as narrow as its holes', whose masses depend strongly on the functional, and whose real carriers often hop as small polarons, while in our tests the electrons' masses of 12 semiconductors were 8% off HSE06's."}, "notes": ["A carrier's mass is the harmonic mean over directions.", "The distance to the next band is the least at one k-point, among the states within 0.1 eV of the edge.", "Spin–orbit coupling on its heavy atoms can change the masses markedly.", "Spin–orbit coupling splits a degenerate valence top, and can make the holes' density-of-states mass lighter.", "Values are capped at 50 mₑ. A heavier mass is only rough, and the interpolation's noise can make it far too light.", "The remaining notes are on the crystal's structure and ground state.", "The gap of a halide in r²SCAN+rVV10 is typically 25 to 35% too narrow, by our tests.", "With spin–orbit coupling a gap in r²SCAN+rVV10 is usually too narrow, so it needn't be nearer the real one than the gap without."], "structure": {"cell": {"a": 4.799, "c": 11.776}, "sites": [["Rb", "1a", 0, 0, 0], ["Rb", "2d", "1/3", "2/3", 0.3059], ["I", "1b", 0, 0, 0.5], ["Cl", "2d", "1/3", "2/3", 0.8473]], "relaxed_in": "r²SCAN+rVV10", "starting_structure": "a calculated one from the Open Quantum Materials Database"}, "values": {"electron_mass_mₑ": 0.41, "electron_masses_by_direction_mₑ": {"in the ab plane": 0.43, "along c": 0.39}, "electron_density_of_states_mass_mₑ": 0.41, "effective_density_of_conduction_states_at_300_K_per_cm3": 6.5e+18, "conduction_bottom_at": "Γ", "distance_to_the_next_conduction_band_eV": 1.4, "hole_mass_mₑ": 3.3, "hole_masses_by_direction_mₑ": {"in the ab plane": 2.2, "along c": "over 50"}, "hole_density_of_states_mass_mₑ": 6.1, "effective_density_of_valence_states_at_300_K_per_cm3": 3.8e+20, "valence_top_at": "Γ", "distance_to_the_next_valence_band_eV": 0.0}, "ground_state": {"method": "r²SCAN+rVV10", "program": "dft", "energy_above_hull_meV_per_atom": 15, "magnetic_order": "none"}, "notes_on_the_results": {"notes": ["Holes, whose edge lies at Γ: 2.21 mₑ in the ab plane and 3700 along c, with a harmonic mean of 3.31. Their density-of-states mass, with all bands and valleys, is 6.11 mₑ. Two bands meet at the edge, to within 5 meV."]}, "run_times": {"this_property": ["r²SCAN+rVV10 single point with band energies, 3 runs (6 atoms, 50 k-points): from 6 s (bands at 22 k-points) to 9 s (bands at 31 k-points) on 4 vCPUs (Intel Xeon), summing to 22 s.", "r²SCAN+rVV10 single point with band energies, 3 runs (6 atoms, 50 k-points): from 5 s (bands at 120 k-points) to 10 s (bands at 320 k-points) on 16 vCPUs (Intel Xeon), summing to 23 s.", "BoltzTraP2, band interpolation and Boltzmann transport (6 atoms, 3 bands, 239 irreducible k-points): 6 s on 4 vCPUs (Intel Xeon).", "Together these used 8.0 vCPU-minutes."]}}